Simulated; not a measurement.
{"reaction": "Rh(hfac)3 → Rh(hfac)2 + hfac", "what": "Loss of hfac from tris(hexafluoroacetylacetonato)rhodium as a radical, in the gas", "ligands": {"hfac": "hexafluoroacetylacetonato"}, "about": "Each species is calculated as one uncharged molecule in vacuum, in its lowest form found, whatever its form in a real solid, liquid or vapour. Molecules are chosen to fill series, and some have never been made.", "series": ["Loss of hfac from M(hfac)3 as a radical, in the gas", "Loss of X from RhX3 as a radical, in the gas"], "method": {"program": "The DFT code, in Gaussian basis sets, with all electrons and scalar relativity (X2C).", "structures": "Shapes, conformers and spins were searched with the learned potential OrbMol-v2. The lowest few of each spin were then relaxed in PBE0-D3(BJ), which also gave the harmonic vibrations. That used x2c-TZVPPall on C and H, and the energies' basis on other atoms.", "energies": "Single points on those structures, each with a search for lower electronic states, in x2c-TZVPPall (quadruple zeta from K on) with added diffuse functions, and with no counterpoise correction. Open shells are unrestricted, and so is a singlet where that lowers it. Each species has the spin that is lowest in ωB97M-V, which is the main method. ωB97M(2) is a double hybrid. Its second-order term can fail badly for a partly filled d shell, above all in the first row.", "thermal_terms": "An ideal gas at 1 bar, of rigid rotors with PBE0-D3(BJ)'s unscaled harmonic vibrations. The entropy of modes under about 100 cm⁻¹ is damped by Grimme's formula. Only one conformer counts, so entropies and free energies of floppy molecules are rough. All the methods share these terms, and the spin–orbit shift.", "charges_and_bond_orders": "Intrinsic charges and spin populations come from the DFT code's own form of intrinsic atomic orbitals, and bond orders are Wiberg–Mayer indices in similar orbitals.", "spin_orbit_coupling": "Its shift is that of self-consistent two-component PBE0, in a triple-zeta basis with spin–orbit core potentials on heavy atoms. A light degenerate radical has its first-order lowering instead, and a free F, Cl or Br atom has its hydride's shift plus that lowering (an atom's from the DFT code's built-in PBE atom)."}, "check_against_measurements": "This reaction counts as unchecked, as the check had too few cases like it. On 30 measured transition metals' bond enthalpies (nearly all to F, Cl or methyl, and none of them to Zr or Hf), ωB97M-V is off by a mean of 18 kJ/mol (4.8%), and passes the marks that were set beforehand.", "check_of_the_search": "Of 139 random reactions that were searched again, with 2.5 times the effort and other random starts, 0 of 263 species and 2 of 32 saddles came out over 4 kJ/mol lower. The largest fall in a barrier was 41 kJ/mol (13%). The reaction enthalpies moved by a mean of 0.1 kJ/mol (0.04%). That leaves out 1 whose repeat hadn't ended.", "products_less_reactants": {"enthalpy_at_298_K_kJ_per_mol": {"ωB97M-V": 293.9, "PBE0-D3(BJ)": 295.8, "r²SCAN-D4": 333.5, "ωB97M(2)": 327.2}, "agreement": "The 4 values agree on its sign. They span 40 kJ/mol, or 13% of ωB97M-V's.", "its_parts_kJ_per_mol": {"ωB97M-V electronic energy": 311.5, "spin–orbit shift": -4.6, "PBE0-D3(BJ) zero-point energy": -15.3, "heating to 298 K": 2.3}, "PBE0-D3(BJ)_entropy_at_298_K_J_per_mol_K": 248, "ωB97M-V_Gibbs_energy_at_1_bar_kJ_per_mol": {"298 K": 220, "500 K": 168, "700 K": 117}, "D3(BJ)_dispersion's_part_of_PBE0's_value_kJ_per_mol": 28.3}, "the_broken_bond_in_PBE0-D3(BJ)": {"ligand": "hfac", "binds": "by 2 of its 2 possible donor atoms", "distances_Å": {"Rh–O": [1.987, 1.987]}, "sum_of_those_bonds'_orders": 0.84, "ligand's_intrinsic_charge_e": -0.42, "ligand's_Bader_charge_e": -0.52, "electronic_energy_to_part_the_unrelaxed_fragments_kJ_per_mol": 436, "their_relaxation_afterwards_kJ_per_mol": {"the rest": -87, "the ligand": -36}}, "ceilings_on_the_rate": {"method": "A rough ceiling, as no path was searched: the equilibrium constant, times the rate at which the two products would rejoin if every collision of hard spheres 5 Å across did so, and at most kT/h. A barrier to rejoining, a change of spin or the need to line up makes the real rate lower, perhaps by powers of ten. It's the forward rate alone, in the high-pressure limit, so a small molecule at a reactor's pressure can be far slower, and a surface far faster. The rates aren't checked against measurements, and an error of 10 kJ/mol changes one 8-fold at 300 °C. The methods share their entropies, whose error can be tenfold too, and isn't in the spread.", "200 °C": {"log10_of_the_rate_per_s": {"ωB97M-V": -9.8, "PBE0-D3(BJ)": -10.0, "r²SCAN-D4": -14.2, "ωB97M(2)": -13.5}, "spread_across_methods_in_powers_of_ten": 4.4, "in_ωB97M-V": {"set_by": "the products' parting", "ΔH_kJ_per_mol": 293, "log10_of_the_prefactor_of_exp(−ΔH/RT)_per_s": 22.5}}, "300 °C": {"log10_of_the_rate_per_s": {"ωB97M-V": -4.2, "PBE0-D3(BJ)": -4.3, "r²SCAN-D4": -7.8, "ωB97M(2)": -7.2}, "spread_across_methods_in_powers_of_ten": 3.6, "in_ωB97M-V": {"set_by": "the products' parting", "ΔH_kJ_per_mol": 292, "log10_of_the_prefactor_of_exp(−ΔH/RT)_per_s": 22.5}}, "400 °C": {"log10_of_the_rate_per_s": {"ωB97M-V": -0.2, "PBE0-D3(BJ)": -0.3, "r²SCAN-D4": -3.2, "ωB97M(2)": -2.8}, "spread_across_methods_in_powers_of_ten": 3.1, "in_ωB97M-V": {"set_by": "the products' parting", "ΔH_kJ_per_mol": 291, "log10_of_the_prefactor_of_exp(−ΔH/RT)_per_s": 22.4}}}, "species": [{"species": "Rh(hfac)3", "name": "tris(hexafluoroacetylacetonato)rhodium", "formula": "C15H3F18O6Rh", "spin": "singlet", "spins_tried": ["singlet", "triplet", "quintet"], "starts_relaxed": {"by the learned potential": 46, "by DFT, until clearly higher": 6}, "in_PBE0-D3(BJ)": {"bonds_to_the_centre": [{"ligand": "hfac", "count": 3, "binds": "by 2 of its 2 possible donor atoms", "distances_Å": {"Rh–O": [1.987, 1.987]}, "sum_of_those_bonds'_orders": 0.84, "ligand's_intrinsic_charge_e": -0.42}], "angles_degrees": {"O–Rh–O": [88, 89, 95, 176]}, "centre's_charge_e": {"intrinsic": 1.24, "Bader": 1.55}, "dipole_moment_D": 0.0, "highest_filled_level_eV": -8.1, "orbital_gap_eV": 4.88, "zero_point_energy_kJ_per_mol": 540.8, "entropy_at_298_K_J_per_mol_K": 916, "strongest_harmonic_infrared_bands_[cm⁻¹,km/mol]": [[1210, 1149], [1236, 611], [1246, 1435], [1282, 1308], [1682, 1074]], "atoms_Å": "Rh 0.000 0.000 0.000; F 0.729 -0.851 4.499; C -0.037 0.203 4.236; F 0.269 1.166 5.103; F -1.308 -0.142 4.432; C 0.161 0.647 2.778; O -0.127 -0.265 1.965; C 0.611 1.937 2.524; C 0.811 2.439 1.245; C 1.323 3.880 1.085; F 1.513 4.480 2.259; F 2.481 3.877 0.430; F 0.448 4.599 0.389; O 0.635 1.878 0.136; H 0.814 2.580 3.363; F -4.284 1.322 1.129; C -4.184 0.692 -0.040; F -5.237 -0.112 -0.168; F -4.233 1.598 -1.011; C -2.854 -0.076 -0.102; O -1.864 0.688 0.014; C -2.882 -1.455 -0.266; C -1.739 -2.243 -0.322; C -1.892 -3.759 -0.521; F -1.274 -4.129 -1.641; F -3.168 -4.130 -0.610; F -1.341 -4.410 0.498; O -0.535 -1.899 -0.235; H -3.840 -1.938 -0.355; F 1.832 -0.107 -4.909; C 0.758 0.161 -4.169; F 0.401 1.421 -4.395; F -0.230 -0.635 -4.573; C 1.016 -0.053 -2.669; O 0.000 0.202 -1.977; C 2.271 -0.483 -2.259; C 2.604 -0.717 -0.930; C 4.031 -1.177 -0.593; F 4.790 -1.304 -1.679; F 3.995 -2.353 0.027; F 4.609 -0.292 0.216; O 1.891 -0.604 0.097; H 3.026 -0.644 -3.009"}}, {"species": "Rh(hfac)2", "name": "bis(hexafluoroacetylacetonato)rhodium", "formula": "C10H2F12O4Rh", "spin": "doublet", "⟨S²⟩_in_ωB97M-V": 0.752, "spins_tried": ["doublet", "quartet"], "starts_relaxed": {"by the learned potential": 38, "by DFT, until clearly higher": 7}, "in_PBE0-D3(BJ)": {"bonds_to_the_centre": [{"ligand": "hfac", "count": 2, "binds": "by 2 of its 2 possible donor atoms", "distances_Å": {"Rh–O": [1.991, 1.992]}, "sum_of_those_bonds'_orders": 0.83, "ligand's_intrinsic_charge_e": -0.5}], "angles_degrees": {"O–Rh–O": [88, 92, 180]}, "centre's_charge_e": {"intrinsic": 1.0, "Bader": 1.2}, "centre's_intrinsic_spin_population": 0.99, "dipole_moment_D": 0.01, "highest_filled_level_eV": -7.54, "orbital_gap_eV": 3.33, "zero_point_energy_kJ_per_mol": 358.4, "entropy_at_298_K_J_per_mol_K": 703, "strongest_harmonic_infrared_bands_[cm⁻¹,km/mol]": [[1210, 986], [1241, 994], [1282, 906], [1527, 430], [1670, 636]], "atoms_Å": "Rh 0.000 0.000 0.000; F 2.371 -3.478 1.960; C 1.062 -3.689 1.848; F 0.649 -4.319 2.947; F 0.854 -4.495 0.809; C 0.331 -2.356 1.633; O 0.721 -1.757 0.601; C -0.639 -1.964 2.549; C -1.348 -0.775 2.430; C -2.402 -0.427 3.492; F -2.093 0.726 4.081; F -3.597 -0.299 2.921; F -2.494 -1.362 4.437; O -1.257 0.107 1.541; H -0.849 -2.609 3.386; F -2.370 3.470 -1.993; C -1.064 3.687 -1.851; F -0.633 4.330 -2.936; F -0.884 4.485 -0.801; C -0.330 2.356 -1.633; O -0.723 1.756 -0.602; C 0.641 1.966 -2.547; C 1.351 0.777 -2.428; C 2.405 0.430 -3.490; F 2.503 1.369 -4.430; F 3.599 0.291 -2.920; F 2.089 -0.718 -4.086; O 1.259 -0.106 -1.539; H 0.853 2.612 -3.382"}}, {"species": "hfac", "name": "the neutral radical of the hexafluoroacetylacetonato ligand", "formula": "C5HF6O2", "smiles": "[O]C(=CC(=O)C(F)(F)F)C(F)(F)F", "spin": "doublet", "⟨S²⟩_in_ωB97M-V": 0.775}], "run_times": ["search over shapes, conformers and spins, with the learned potential OrbMol-v2, 3 runs (14 to 43 atoms): 67 to 577 s each on 4 vCPUs (AMD EPYC).", "PBE0-D3(BJ) relaxations and vibrations, in the DFT code (43 atoms): 1,680 s on 32 vCPUs (AMD EPYC).", "single points in four functionals, with PBE0's charges and bond orders, in the DFT code (43 atoms): 705 s on 32 vCPUs (AMD EPYC).", "PBE0-D3(BJ) relaxations and vibrations, in the DFT code (29 atoms): 6,972 s on 16 vCPUs (AMD EPYC).", "single points in four functionals, with PBE0's charges and bond orders, in the DFT code (29 atoms): 1,207 s on 16 vCPUs (AMD EPYC).", "PBE0-D3(BJ) relaxations and vibrations, in the DFT code (14 atoms): 222 s on 8 vCPUs (AMD EPYC).", "single points in four functionals, with PBE0's charges and bond orders, in the DFT code (14 atoms): 73 s on 8 vCPUs (AMD EPYC).", "PBE0 single points without and with spin–orbit coupling, in the DFT code (43 atoms): 48 s on 32 vCPUs (AMD EPYC).", "PBE0 single points without and with spin–orbit coupling, in the DFT code (29 atoms): 320 s on 16 vCPUs (AMD EPYC).", "PBE0 single points without and with spin–orbit coupling, in the DFT code (14 atoms): 154 s on 8 vCPUs (AMD EPYC).", "PBE0-D3(BJ) single points of the two unrelaxed fragments, in the DFT code (29 atoms): 65 s on 16 vCPUs (AMD EPYC)."]}